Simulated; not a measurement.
{"formula": "PdSe2", "space_group": "C2/c", "property": "surface energy and band edges", "of": {"face": "(1 0 0)", "termination": "Se, with Pd at 1.27 Å beneath it as cut"}, "method": {"name": "r²SCAN on a slab, with HSE06 for the band edges that are marked so", "program": "dft", "known_error": "In our tests on ten faces, ionisation energies were on average 0.4 eV off in HSE06 and 0.8 in r²SCAN, and up to 1.1 and 1.7 too low (MgO), and seven faces' affinities 0.3 and 0.4 eV off on average, and up to 0.9 and 1.2; the surface energy is untested."}, "notes": ["The band edges given are the crystal's own.", "Broken Se–Se bonds may be left dangling, and a face that rebonds can have a far lower energy and other band edges.", "The surface stress is rough: in our test on one face of a metal, it went from 0.8 to 1.9 N/m with the mesh and the thickness.", "The cut breaks 7.1 Se–Se (2.46 Å) bonds per nm², for the two new faces together.", "The slab is bare and stoichiometric. A learned potential (PET-OMat) chose its cut and starting positions, from which r²SCAN relaxed it, with its middle held. A reconstruction may have been missed."], "caution": "Some of these results are doubtful; see the notes after them.", "structure": {"cell": {"a": 10.95, "b": 4.184, "c": 6.712, "beta": 124.91}, "sites": [["Pd", "4c", 0.25, 0.25, 0], ["Se", "8f", 0.109, 0.1623, 0.556]], "relaxed_in": "r²SCAN", "starting_structure": "a calculated one from the Open Quantum Materials Database", "slab": {"atoms": 36, "thickness_A": 26.9, "surface_cell": {"a": 4.18, "b": 6.71, "gamma": 90.0}}}, "values": {"surface_energy_J_per_m2": 0.58, "ionisation_energy_eV": 5.74, "electron_affinity_eV": 5.6, "ionisation_energy_hse06_eV": 6.07, "electron_affinity_hse06_eV": 5.36, "work_function_eV": 5.67, "gap_at_face_eV": 0.0, "tensile_surface_stress_averaged_over_directions_N_per_m": 2.4, "outer_atoms_move_out_from_slab_middle_A": {"Se": -0.13}}, "measured": ["Measured on PdSe2 (Pbca): electron affinity 4.35 eV (nanostructure, 10.5 nm thick nanosheet).", "Measured on PdSe2 (puckered pentagonal layered, Pbca): work function 4.88 eV (film, 20 layers, Kelvin probe force microscopy)."], "ground_state": {"method": "r²SCAN", "program": "dft", "energy_above_hull_meV_per_atom": 0, "magnetic_order": "none"}, "notes_on_the_results": {"notes": ["The face has states of its own at the Fermi level. Moments or a larger reconstruction could open a gap and lower the energy.", "HSE06 was run on a mesh that is coarse for a slab with no gap, so its band edges are less sure.", "The remaining notes are on the crystal's structure and ground state.", "In r²SCAN, a gap as narrow as this crystal's is often half the real one, or less."]}, "run_times": {"this_property": ["The learned potential PET-OMat, first guess at the structure, which DFT may not use (6 atoms): 9 s on 4 vCPUs (Intel Xeon).", "The learned potential PET-OMat, screening and relaxations of candidate slabs, 3 runs (at most 128 atoms): from 31 s (1 face) to 4.7 min (15 faces) on 16 vCPUs (AMD EPYC), summing to 6.7 min.", "r²SCAN relaxation in a fixed cell, 8 runs (cell with vacuum): from 1.9 min (18 atoms, 81 k-points, 2 steps) to 24 min (72 atoms, 12 k-points, 4 steps) on 16 vCPUs, summing to 60 min.", "r²SCAN single point, 12 runs: from 21 s (6 atoms, 1,755 k-points) to 4.7 min (72 atoms, 15 k-points, cell with vacuum) on 16 vCPUs, summing to 26 min.", "r²SCAN single point, 4 runs: from 22 s (6 atoms, 225 k-points) to 64 s (12 atoms, 135 k-points) on 4 vCPUs (Intel Xeon), summing to 3.1 min.", "HSE06 single point with band energies, 3 runs (6 atoms, 135 k-points): from 71 s (bands at 1 k-point) to 2.1 min (bands at 7 k-points) on 16 vCPUs, summing to 4.6 min.", "HSE06 single point, 3 runs: from 45 s (6 atoms, 135 k-points) to 15 min (24 atoms, 15 k-points, cell with vacuum) on 16 vCPUs, summing to 28 min.", "HSE06 single point (48 atoms, 6 k-points, cell with vacuum): 73 min on 32 vCPUs (Intel Xeon).", "r²SCAN single point with band energies, 2 runs (6 atoms, bands at 1 k-point): 10 s (135 k-points) and 11 s (196 k-points) on 4 vCPUs (AMD EPYC).", "r²SCAN single point with band energies (72 atoms, 15 k-points, bands at 17 k-points, cell with vacuum): 15 min on 16 vCPUs (AMD EPYC).", "Together these used 77 vCPU-hours.", "These runs were for 4 cuts of its faces together."]}}